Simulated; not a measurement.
{"formula": "CsAgCl2", "space_group": "Cmcm", "property": "point defect", "of": {"defect": "O on Cl's site", "site": ["Cl", "4c", 0, 0.724, 0.25]}, "method": {"name": "r²SCAN+rVV10 supercell at one k-point, searched from several starting structures in PBEsol, corrected for its size, and set against HSE06's band edges", "program": "VASP 6.6.1, with our DFT code for the band edges and the permittivity, and pydefect 0.10.1 for the correction", "known_error": "Twenty-four acceptors' levels were 0.26 eV from measured ones on average, and mostly too deep, and localised holes were up to 0.8 eV too deep; formation energies were 0.5 eV off for Schottky and Frenkel pairs, nearly all in halides, and a like calculation of neutral oxygen vacancies was 0.8 eV off."}, "notes": ["Charges from +1 to −1 were calculated, in a supercell of 48 atoms whose images lie 11.2 Å apart. There, at one mean-value k-point, away from Γ, VASP relaxed eleven defect structures with PBEsol, and then, with r²SCAN+rVV10, the best at each charge that the defect held. A relaxation stops, often at its first step in the second functional, once it is predicted to gain under 4 meV more in the first or 8 meV in the second, and that gain is counted. One that runs out of steps may have up to 50 meV left. The size correction (after Kumagai and Oba) uses a static permittivity of 6.0 to 9.3 by axis. Of two sites it is on the one that is lowest at a charge of −1, by 1.38 eV in PBEsol. Its other charges were started only there, and on another site its levels may differ.", "The remaining notes are on the crystal's structure and ground state.", "r²SCAN+rVV10 puts Cu's and Ag's filled d levels too high, so such a compound's gap is typically 1 to 2 eV too narrow, and can close."], "caution": "Some of these results are doubtful; see the notes after them.", "structure": {"cell": {"a": 4.348, "b": 19.109, "c": 5.576}, "sites": [["Cs", "4c", 0, 0.0838, 0.25], ["Ag", "4c", 0, 0.3007, 0.25], ["Cl", "4c", 0, 0.4325, 0.25], ["Cl", "4c", 0, 0.724, 0.25]], "relaxed_in": "r²SCAN+rVV10", "starting_structure": "a measured one from the Crystallography Open Database"}, "values": {"host_band_gap_eV": 3.79, "stable_charges": [0, -1], "further_charges_may_be_stable": true, "transition_levels": [{"charges": "0/-1", "above_valence_band_eV": 1.65, "below_conduction_band_eV": 2.14, "kind": "hole localised at the defect"}], "formation_energy_with_fermi_level_at_valence_band_top_eV": {"0": 1.41, "-1": 3.06}, "formation_energy_with_fermi_level_in_mid_gap_eV": 1.16, "growth_for_these_energies": {"favours_the_defect": "most", "chemical_potentials_from_elements_at_0_K_eV": {"O": -1.1, "Cl": -1.39}, "in_equilibrium_with": ["elemental Ag", "O₂ gas at 1000 K and 1 bar", "solid CsCl from the Materials Project"]}, "unpaired_electrons": {"0": 1, "-1": 0}}, "ground_state": {"method": "r²SCAN+rVV10", "program": "our DFT code", "energy_above_hull_meV_per_atom": 0, "magnetic_order": "none"}, "notes_on_the_results": {"notes": ["Aligned by the mean electrostatic potential, HSE06's valence-band top lies 0.69 eV below r²SCAN+rVV10's, and its conduction-band bottom 0.34 eV above r²SCAN+rVV10's, whose gap is 2.77 eV with the supercell's settings. Unless it is said below, a deep level stays put while those edges move, so its depth changes by that edge's shift.", "At the level (0/−1) the hole is localised on and around one O (one with 4 Ag and 2 Cs neighbours). Its energy is taken from the orbital that it empties, in the distorted cell with that orbital filled, since r²SCAN would spread it out, and moves with the valence-band top from r²SCAN to HSE06. In our tests holes that spread this far over their neighbours came out 0.2 to 0.3 eV too deep in a cell of the usual size. It isn't known whether the defect can turn positive, since no starting structure put a second hole into the first one's distortion.", "At a charge of −1, it has 4 Ag at 2.19 to 2.37 Å and 2 Cs at 2.97 Å, where Cl had 4 Ag at 2.62 to 2.83 Å and 2 Cs at 3.45 Å, and lies 0.3 Å off the site, and 2 Ag atoms have moved 0.8 Å towards the defect's site. At a charge of 0 the defect has the localised hole. 29% of its orbital is on one O, with 55% in all on two Ag nearby. The O's 4 bonds to Ag, of 2.19 to 2.37 Å, change by between −0.09 and +0.16 Å, and its 2 bonds to Cs, of 2.97 Å, lengthen by 0.17 Å. The O moves 0.19 Å relative to those neighbours.", "The following capture's numbers are only for information, and aren't settled, since the carrier is loosely trapped, and in GaN such a one's emission came out 0.8 eV too low. At a charge of 0 the defect can capture an electron from the conduction-band bottom, which frees 2.14 eV. The atoms then move, by 5.4 amu^½ Å in mass-weighted distance, and give 0.67 eV to phonons, so the emission peaks at 1.48 eV. Of that relaxation, 0.31 eV is the correction for the cell's size, mostly for the ions' polarisation beyond it. The motion and its forces are only those within the cell. By the forces that set off that motion, the phonons' mean energy is 31 meV, and so the Huang–Rhys factor is 22. That makes the band 0.34 eV wide at half its height in the cold, and 0.46 eV at 300 K. The two states' parabolas cross 0.81 eV up, which is the classical barrier to capture without light. Any error in HSE06's gap passes into these energies.", "These further numbers aren't settled. A state at a charge of +1 isn't counted, since this method can't put a further, loosely held hole on the same footing as the trapped first one. If it is counted, then by r²SCAN+rVV10's own states, at +1, 0 and −1, without the trapped one, (+1/0) lies 0.34 eV above the valence-band top.", "By this method a hole also traps itself in the perfect crystal, by 0.44 eV, so no more than the rest of its depth binds it to the defect.", "Cl₂ and O₂ are taken as no richer than at 1000 K and 1 bar, and all else is at 0 K. With the Fermi level less than 0.73 eV below the conduction-band bottom its energy is below zero, so it would form until it had pushed the Fermi level back.", "Only the nearest neighbours are listed, so longer bonds may be left out. HSE06 often makes so wide a gap too narrow, by a few tenths of an eV or, in the widest, by over 2 eV, so levels may lie further from one edge or both than is given, and one just inside the true gap may be missed. The edges' error also passes into the formation energies of charged states, and of those with a shallow or localised carrier."]}, "run_times": {"this_property": ["Our DFT code, r²SCAN single point, 2 runs (8 atoms): 7 s (40 k-points) and 11 s (160 k-points) on 4 vCPUs (AMD EPYC).", "Our DFT code, r²SCAN single point with band energies, 4 runs (8 atoms, 40 k-points): from 6 s (bands at 10 k-points) to 14 s (bands at 76 k-points) on 4 vCPUs (AMD EPYC), summing to 37 s.", "Our DFT code, HSE06 single point with band energies (8 atoms, 48 k-points, bands at 1 k-point): 39 s on 16 vCPUs (Intel Xeon).", "Our DFT code, r²SCAN single point with band energies (8 atoms, 100 k-points, bands at 4 k-points): 12 s on 4 vCPUs (Intel Xeon).", "Our DFT code, r²SCAN DFPT Γ-point phonons, permittivity and Born charges with their ground state (8 atoms, 40 k-points, further k-points of its own for the field's response): 38 s on 16 vCPUs (Intel Xeon).", "pydefect, finite-size charge corrections, 15 runs: 2 to 3 s each on 4 vCPUs (AMD EPYC), summing to 34 s.", "Its runs, timed or not, include those on the perfect crystal, and any on an element, but not those behind its hull of competing phases."]}}